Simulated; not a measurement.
{"series": "the dangling bond left at site 114 in a stack of HfO₂/SiO₂ on Si(001), and in stacks of the same bonding, by the channel's share of Ge", "what_changes": "the channel's share of Ge", "about": "These values are gathered from the members' own records, and the series may have further members that aren't given here. A pair of members is compared in the methods that have both. The methods disagree on it if two put it in opposite orders, each by more than any stated margin, and it's otherwise too close to tell if one is within that margin. Signs are counted likewise. A percentage is null where the mean size is within the margin. Agreement between methods doesn't show that they're right.", "quantities": [{"quantity": "the level +1/0, in eV over the valence edge that each member names", "methods_and_checks": ["Plane-wave PAW DFT, with waves that fade out about a cutoff of 510 eV and end at 561, the one k-point (¼, ¼, ¼) and 0.01 eV of Gaussian smearing. The meta-GGA r²SCAN and the screened hybrid HSE06 each relaxed all the atoms, at a fixed lattice. Each cell is a periodic stack of 200 to 350 atoms or so, and a charge's images are corrected for in a model of layered dielectrics. Each charge has the lowest form that a search found near that site with the charge kept at the defect. Where a level lies outside the stack's gap, one of its charges is only metastable, and may lie several eV over a form that gives its carrier to the bands. A layer's band edges are calculated apart, in the same functional on a k-mesh, and lined up by the potential at its inner atoms. They are the bulk material's, and lack a thin layer's confinement, though a monolayer's are those of the lone sheet. A crystal's have r²SCAN's shift from spin–orbit coupling, which nothing else has, and a glass's lie in the tails of its bands. Against 10 measured levels of dangling bonds at Si and SiC under SiO₂, HSE06 was 0.58 eV off on average (28% of the gap). That failed our check, as it did no better between like cases than predicting no change. On Si its +1/0 levels were on average 0.31 eV too low (28%), and its 0/−1 levels 0.13 eV too high (12%). On SiC those of a C adatom over a second-layer C, which may not be the measured centre, were 2.01 eV too high (62%). Against 46 measured levels of main-group defects in bulk crystals, placed in the middle of such stacks' channels, HSE06 gave a value for 43, and was 0.13 eV off on average (7% of the gap). That missed our marks, but beat predicting no change between like cases. Against 24 measured levels of transition metals placed likewise, HSE06 was 0.18 eV off on average (13% of the gap). That passed our check. Against 9 measured levels in insulators, which are less surely assigned, HSE06 gave a value for 7, and was 0.54 eV off on average (8% of the insulator's calculated gap), mostly too low. That missed our marks, but beat predicting no change between like cases. Against 36 measured valence offsets at insulators, HSE06 was 0.73 eV off on average (36% of their size), mostly too low. That missed our marks, but beat predicting no change between like cases. HSE06's isotropic hyperfine couplings were a median of 22% from 9 measured ones. That missed our marks, but beat predicting no change between like cases."], "members": [{"member": "0%: a dangling bond on Si, backed by two Si and one O, 0.5 Å into the Si from interface 4, the lower (001) face of Si under SiO₂ (at H114), from the valence edge of Si", "HSE06": 0.24, "HISS": 0.35, "TASK": -0.19, "r²SCAN": -0.03}, {"member": "25%: a dangling bond on Si, backed by two Ge and one O, 0.4 Å into the Si₀.₇₅Ge₀.₂₅ from interface 4, the lower (001) face of Si₀.₇₅Ge₀.₂₅ under SiO₂ (at H114), from the valence edge of Si₀.₇₅Ge₀.₂₅", "HSE06": -0.04, "HISS": 0.07, "TASK": -0.43, "r²SCAN": -0.28}, {"member": "50%: a dangling bond on Si, backed by one Ge, one O and one Si, 0.4 Å into the Si₀.₅Ge₀.₅ from interface 4, the lower (001) face of Si₀.₅Ge₀.₅ under SiO₂ (at H114), from the valence edge of Si₀.₅Ge₀.₅", "HSE06": -0.17, "HISS": -0.09, "TASK": -0.56, "r²SCAN": -0.39}], "agreement": {"margin": 0.05, "HISS against HSE06": {"on_each_member's_sign": {"agree": 2, "disagree": 0, "too_close_to_tell": 1}, "on_each_pair's_order": {"agree": 3, "disagree": 0}, "mean_difference": 0.1, "mean_absolute_difference_as_percent_of_the_mean_size": 66.7, "mean_absolute_difference_in_changes_between_members_as_percent_of_their_mean_size": 7.3}, "TASK against HSE06": {"on_each_member's_sign": {"agree": 1, "disagree": 1, "too_close_to_tell": 1}, "on_each_pair's_order": {"agree": 3, "disagree": 0}, "mean_difference": -0.403, "mean_absolute_difference_as_percent_of_the_mean_size": 268.9, "mean_absolute_difference_in_changes_between_members_as_percent_of_their_mean_size": 9.8}, "r²SCAN against HSE06": {"on_each_member's_sign": {"agree": 1, "disagree": 0, "too_close_to_tell": 2}, "on_each_pair's_order": {"agree": 3, "disagree": 0}, "mean_difference": -0.243, "mean_absolute_difference_as_percent_of_the_mean_size": 162.2, "mean_absolute_difference_in_changes_between_members_as_percent_of_their_mean_size": 12.2}}}, {"quantity": "the level 0/−1, in eV over the valence edge that each member names", "methods_and_checks": ["Plane-wave PAW DFT, with waves that fade out about a cutoff of 510 eV and end at 561, the one k-point (¼, ¼, ¼) and 0.01 eV of Gaussian smearing. The meta-GGA r²SCAN and the screened hybrid HSE06 each relaxed all the atoms, at a fixed lattice. Each cell is a periodic stack of 200 to 350 atoms or so, and a charge's images are corrected for in a model of layered dielectrics. Each charge has the lowest form that a search found near that site with the charge kept at the defect. Where a level lies outside the stack's gap, one of its charges is only metastable, and may lie several eV over a form that gives its carrier to the bands. A layer's band edges are calculated apart, in the same functional on a k-mesh, and lined up by the potential at its inner atoms. They are the bulk material's, and lack a thin layer's confinement, though a monolayer's are those of the lone sheet. A crystal's have r²SCAN's shift from spin–orbit coupling, which nothing else has, and a glass's lie in the tails of its bands. Against 10 measured levels of dangling bonds at Si and SiC under SiO₂, HSE06 was 0.58 eV off on average (28% of the gap). That failed our check, as it did no better between like cases than predicting no change. On Si its +1/0 levels were on average 0.31 eV too low (28%), and its 0/−1 levels 0.13 eV too high (12%). On SiC those of a C adatom over a second-layer C, which may not be the measured centre, were 2.01 eV too high (62%). Against 46 measured levels of main-group defects in bulk crystals, placed in the middle of such stacks' channels, HSE06 gave a value for 43, and was 0.13 eV off on average (7% of the gap). That missed our marks, but beat predicting no change between like cases. Against 24 measured levels of transition metals placed likewise, HSE06 was 0.18 eV off on average (13% of the gap). That passed our check. Against 9 measured levels in insulators, which are less surely assigned, HSE06 gave a value for 7, and was 0.54 eV off on average (8% of the insulator's calculated gap), mostly too low. That missed our marks, but beat predicting no change between like cases. Against 36 measured valence offsets at insulators, HSE06 was 0.73 eV off on average (36% of their size), mostly too low. That missed our marks, but beat predicting no change between like cases. HSE06's isotropic hyperfine couplings were a median of 22% from 9 measured ones. That missed our marks, but beat predicting no change between like cases."], "members": [{"member": "0%: a dangling bond on Si, backed by two Si and one O, 0.5 Å into the Si from interface 4, the lower (001) face of Si under SiO₂ (at H114), from the valence edge of Si", "HSE06": 1.09, "HISS": 1.45, "TASK": 0.81, "r²SCAN": 0.84}, {"member": "25%: a dangling bond on Si, backed by two Ge and one O, 0.4 Å into the Si₀.₇₅Ge₀.₂₅ from interface 4, the lower (001) face of Si₀.₇₅Ge₀.₂₅ under SiO₂ (at H114), from the valence edge of Si₀.₇₅Ge₀.₂₅", "HSE06": 0.7, "HISS": 1.04, "TASK": 0.47, "r²SCAN": 0.48}, {"member": "50%: a dangling bond on Si, backed by one Ge, one O and one Si, 0.4 Å into the Si₀.₅Ge₀.₅ from interface 4, the lower (001) face of Si₀.₅Ge₀.₅ under SiO₂ (at H114), from the valence edge of Si₀.₅Ge₀.₅", "HSE06": 0.51, "HISS": 0.84, "TASK": 0.29, "r²SCAN": 0.31}], "agreement": {"margin": 0.05, "HISS against HSE06": {"on_each_member's_sign": {"agree": 3, "disagree": 0}, "on_each_pair's_order": {"agree": 3, "disagree": 0}, "mean_difference": 0.343, "mean_absolute_difference_as_percent_of_the_mean_size": 44.8, "mean_absolute_difference_in_changes_between_members_as_percent_of_their_mean_size": 5.2}, "TASK against HSE06": {"on_each_member's_sign": {"agree": 3, "disagree": 0}, "on_each_pair's_order": {"agree": 3, "disagree": 0}, "mean_difference": -0.243, "mean_absolute_difference_as_percent_of_the_mean_size": 31.7, "mean_absolute_difference_in_changes_between_members_as_percent_of_their_mean_size": 10.3}, "r²SCAN against HSE06": {"on_each_member's_sign": {"agree": 3, "disagree": 0}, "on_each_pair's_order": {"agree": 3, "disagree": 0}, "mean_difference": -0.223, "mean_absolute_difference_as_percent_of_the_mean_size": 29.1, "mean_absolute_difference_in_changes_between_members_as_percent_of_their_mean_size": 8.6}}}, {"quantity": "the formation energy of charge +1, in eV, from the site with its H, with atoms exchanged with their elements and the Fermi level at the valence edge that each member names", "methods_and_checks": ["Plane-wave PAW DFT, with waves that fade out about a cutoff of 510 eV and end at 561, the one k-point (¼, ¼, ¼) and 0.01 eV of Gaussian smearing. The meta-GGA r²SCAN and the screened hybrid HSE06 each relaxed all the atoms, at a fixed lattice. Each cell is a periodic stack of 200 to 350 atoms or so, and a charge's images are corrected for in a model of layered dielectrics. Each charge has the lowest form that a search found near that site with the charge kept at the defect. Where a level lies outside the stack's gap, one of its charges is only metastable, and may lie several eV over a form that gives its carrier to the bands. A layer's band edges are calculated apart, in the same functional on a k-mesh, and lined up by the potential at its inner atoms. They are the bulk material's, and lack a thin layer's confinement, though a monolayer's are those of the lone sheet. A crystal's have r²SCAN's shift from spin–orbit coupling, which nothing else has, and a glass's lie in the tails of its bands. Against 10 measured levels of dangling bonds at Si and SiC under SiO₂, HSE06 was 0.58 eV off on average (28% of the gap). That failed our check, as it did no better between like cases than predicting no change. On Si its +1/0 levels were on average 0.31 eV too low (28%), and its 0/−1 levels 0.13 eV too high (12%). On SiC those of a C adatom over a second-layer C, which may not be the measured centre, were 2.01 eV too high (62%). Against 46 measured levels of main-group defects in bulk crystals, placed in the middle of such stacks' channels, HSE06 gave a value for 43, and was 0.13 eV off on average (7% of the gap). That missed our marks, but beat predicting no change between like cases. Against 24 measured levels of transition metals placed likewise, HSE06 was 0.18 eV off on average (13% of the gap). That passed our check. Against 9 measured levels in insulators, which are less surely assigned, HSE06 gave a value for 7, and was 0.54 eV off on average (8% of the insulator's calculated gap), mostly too low. That missed our marks, but beat predicting no change between like cases. Against 36 measured valence offsets at insulators, HSE06 was 0.73 eV off on average (36% of their size), mostly too low. That missed our marks, but beat predicting no change between like cases. HSE06's isotropic hyperfine couplings were a median of 22% from 9 measured ones. That missed our marks, but beat predicting no change between like cases."], "members": [{"member": "0%: a dangling bond on Si, backed by two Si and one O, 0.5 Å into the Si from interface 4, the lower (001) face of Si under SiO₂ (at H114), from the valence edge of Si", "HSE06": 1.13, "HISS": 1.09, "r²SCAN": 1.35}, {"member": "25%: a dangling bond on Si, backed by two Ge and one O, 0.4 Å into the Si₀.₇₅Ge₀.₂₅ from interface 4, the lower (001) face of Si₀.₇₅Ge₀.₂₅ under SiO₂ (at H114), from the valence edge of Si₀.₇₅Ge₀.₂₅", "HSE06": 1.41, "HISS": 1.39, "r²SCAN": 1.61}, {"member": "50%: a dangling bond on Si, backed by one Ge, one O and one Si, 0.4 Å into the Si₀.₅Ge₀.₅ from interface 4, the lower (001) face of Si₀.₅Ge₀.₅ under SiO₂ (at H114), from the valence edge of Si₀.₅Ge₀.₅", "HSE06": 1.54, "HISS": 1.53, "r²SCAN": 1.71}], "agreement": {"margin": 0.05, "all methods": {"on_each_member's_sign": {"agree": 3, "disagree": 0}, "on_each_pair's_order": {"agree": 3, "disagree": 0}}, "HISS against HSE06": {"on_each_member's_sign": {"agree": 3, "disagree": 0}, "on_each_pair's_order": {"agree": 3, "disagree": 0}, "mean_difference": -0.0233, "mean_absolute_difference_as_percent_of_the_mean_size": 1.7, "mean_absolute_difference_in_changes_between_members_as_percent_of_their_mean_size": 7.3}, "r²SCAN against HSE06": {"on_each_member's_sign": {"agree": 3, "disagree": 0}, "on_each_pair's_order": {"agree": 3, "disagree": 0}, "mean_difference": 0.197, "mean_absolute_difference_as_percent_of_the_mean_size": 14.5, "mean_absolute_difference_in_changes_between_members_as_percent_of_their_mean_size": 12.2}}}, {"quantity": "the formation energy of charge 0, in eV, from the site with its H, with atoms exchanged with their elements", "methods_and_checks": ["Plane-wave PAW DFT, with waves that fade out about a cutoff of 510 eV and end at 561, the one k-point (¼, ¼, ¼) and 0.01 eV of Gaussian smearing. The meta-GGA r²SCAN and the screened hybrid HSE06 each relaxed all the atoms, at a fixed lattice. Each cell is a periodic stack of 200 to 350 atoms or so, and a charge's images are corrected for in a model of layered dielectrics. Each charge has the lowest form that a search found near that site with the charge kept at the defect. Where a level lies outside the stack's gap, one of its charges is only metastable, and may lie several eV over a form that gives its carrier to the bands. A layer's band edges are calculated apart, in the same functional on a k-mesh, and lined up by the potential at its inner atoms. They are the bulk material's, and lack a thin layer's confinement, though a monolayer's are those of the lone sheet. A crystal's have r²SCAN's shift from spin–orbit coupling, which nothing else has, and a glass's lie in the tails of its bands. Against 10 measured levels of dangling bonds at Si and SiC under SiO₂, HSE06 was 0.58 eV off on average (28% of the gap). That failed our check, as it did no better between like cases than predicting no change. On Si its +1/0 levels were on average 0.31 eV too low (28%), and its 0/−1 levels 0.13 eV too high (12%). On SiC those of a C adatom over a second-layer C, which may not be the measured centre, were 2.01 eV too high (62%). Against 46 measured levels of main-group defects in bulk crystals, placed in the middle of such stacks' channels, HSE06 gave a value for 43, and was 0.13 eV off on average (7% of the gap). That missed our marks, but beat predicting no change between like cases. Against 24 measured levels of transition metals placed likewise, HSE06 was 0.18 eV off on average (13% of the gap). That passed our check. Against 9 measured levels in insulators, which are less surely assigned, HSE06 gave a value for 7, and was 0.54 eV off on average (8% of the insulator's calculated gap), mostly too low. That missed our marks, but beat predicting no change between like cases. Against 36 measured valence offsets at insulators, HSE06 was 0.73 eV off on average (36% of their size), mostly too low. That missed our marks, but beat predicting no change between like cases. HSE06's isotropic hyperfine couplings were a median of 22% from 9 measured ones. That missed our marks, but beat predicting no change between like cases."], "members": [{"member": "0%: a dangling bond on Si, backed by two Si and one O, 0.5 Å into the Si from interface 4, the lower (001) face of Si under SiO₂ (at H114), from the valence edge of Si", "HSE06": 1.37, "HISS": 1.44, "r²SCAN": 1.32}, {"member": "25%: a dangling bond on Si, backed by two Ge and one O, 0.4 Å into the Si₀.₇₅Ge₀.₂₅ from interface 4, the lower (001) face of Si₀.₇₅Ge₀.₂₅ under SiO₂ (at H114), from the valence edge of Si₀.₇₅Ge₀.₂₅", "HSE06": 1.38, "HISS": 1.45, "r²SCAN": 1.33}, {"member": "50%: a dangling bond on Si, backed by one Ge, one O and one Si, 0.4 Å into the Si₀.₅Ge₀.₅ from interface 4, the lower (001) face of Si₀.₅Ge₀.₅ under SiO₂ (at H114), from the valence edge of Si₀.₅Ge₀.₅", "HSE06": 1.37, "HISS": 1.45, "r²SCAN": 1.32}], "agreement": {"margin": 0.05, "all methods": {"on_each_member's_sign": {"agree": 3, "disagree": 0}, "on_each_pair's_order": {"agree": 0, "disagree": 0, "too_close_to_tell": 3}}, "HISS against HSE06": {"on_each_member's_sign": {"agree": 3, "disagree": 0}, "on_each_pair's_order": {"agree": 0, "disagree": 0, "too_close_to_tell": 3}, "mean_difference": 0.0733, "mean_absolute_difference_as_percent_of_the_mean_size": 5.3, "mean_absolute_difference_in_changes_between_members_as_percent_of_their_mean_size": null}, "r²SCAN against HSE06": {"on_each_member's_sign": {"agree": 3, "disagree": 0}, "on_each_pair's_order": {"agree": 0, "disagree": 0, "too_close_to_tell": 3}, "mean_difference": -0.05, "mean_absolute_difference_as_percent_of_the_mean_size": 3.6, "mean_absolute_difference_in_changes_between_members_as_percent_of_their_mean_size": null}}}, {"quantity": "the formation energy of charge −1, in eV, from the site with its H, with atoms exchanged with their elements and the Fermi level at the valence edge that each member names", "methods_and_checks": ["Plane-wave PAW DFT, with waves that fade out about a cutoff of 510 eV and end at 561, the one k-point (¼, ¼, ¼) and 0.01 eV of Gaussian smearing. The meta-GGA r²SCAN and the screened hybrid HSE06 each relaxed all the atoms, at a fixed lattice. Each cell is a periodic stack of 200 to 350 atoms or so, and a charge's images are corrected for in a model of layered dielectrics. Each charge has the lowest form that a search found near that site with the charge kept at the defect. Where a level lies outside the stack's gap, one of its charges is only metastable, and may lie several eV over a form that gives its carrier to the bands. A layer's band edges are calculated apart, in the same functional on a k-mesh, and lined up by the potential at its inner atoms. They are the bulk material's, and lack a thin layer's confinement, though a monolayer's are those of the lone sheet. A crystal's have r²SCAN's shift from spin–orbit coupling, which nothing else has, and a glass's lie in the tails of its bands. Against 10 measured levels of dangling bonds at Si and SiC under SiO₂, HSE06 was 0.58 eV off on average (28% of the gap). That failed our check, as it did no better between like cases than predicting no change. On Si its +1/0 levels were on average 0.31 eV too low (28%), and its 0/−1 levels 0.13 eV too high (12%). On SiC those of a C adatom over a second-layer C, which may not be the measured centre, were 2.01 eV too high (62%). Against 46 measured levels of main-group defects in bulk crystals, placed in the middle of such stacks' channels, HSE06 gave a value for 43, and was 0.13 eV off on average (7% of the gap). That missed our marks, but beat predicting no change between like cases. Against 24 measured levels of transition metals placed likewise, HSE06 was 0.18 eV off on average (13% of the gap). That passed our check. Against 9 measured levels in insulators, which are less surely assigned, HSE06 gave a value for 7, and was 0.54 eV off on average (8% of the insulator's calculated gap), mostly too low. That missed our marks, but beat predicting no change between like cases. Against 36 measured valence offsets at insulators, HSE06 was 0.73 eV off on average (36% of their size), mostly too low. That missed our marks, but beat predicting no change between like cases. HSE06's isotropic hyperfine couplings were a median of 22% from 9 measured ones. That missed our marks, but beat predicting no change between like cases."], "members": [{"member": "0%: a dangling bond on Si, backed by two Si and one O, 0.5 Å into the Si from interface 4, the lower (001) face of Si under SiO₂ (at H114), from the valence edge of Si", "HSE06": 2.47, "HISS": 2.89, "r²SCAN": 2.16}, {"member": "25%: a dangling bond on Si, backed by two Ge and one O, 0.4 Å into the Si₀.₇₅Ge₀.₂₅ from interface 4, the lower (001) face of Si₀.₇₅Ge₀.₂₅ under SiO₂ (at H114), from the valence edge of Si₀.₇₅Ge₀.₂₅", "HSE06": 2.07, "HISS": 2.49, "r²SCAN": 1.81}, {"member": "50%: a dangling bond on Si, backed by one Ge, one O and one Si, 0.4 Å into the Si₀.₅Ge₀.₅ from interface 4, the lower (001) face of Si₀.₅Ge₀.₅ under SiO₂ (at H114), from the valence edge of Si₀.₅Ge₀.₅", "HSE06": 1.88, "HISS": 2.29, "r²SCAN": 1.62}], "agreement": {"margin": 0.05, "all methods": {"on_each_member's_sign": {"agree": 3, "disagree": 0}, "on_each_pair's_order": {"agree": 3, "disagree": 0}}, "HISS against HSE06": {"on_each_member's_sign": {"agree": 3, "disagree": 0}, "on_each_pair's_order": {"agree": 3, "disagree": 0}, "mean_difference": 0.417, "mean_absolute_difference_as_percent_of_the_mean_size": 19.5, "mean_absolute_difference_in_changes_between_members_as_percent_of_their_mean_size": 1.7}, "r²SCAN against HSE06": {"on_each_member's_sign": {"agree": 3, "disagree": 0}, "on_each_pair's_order": {"agree": 3, "disagree": 0}, "mean_difference": -0.277, "mean_absolute_difference_as_percent_of_the_mean_size": 12.9, "mean_absolute_difference_in_changes_between_members_as_percent_of_their_mean_size": 8.5}}}]}